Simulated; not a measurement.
{"material": "Pd₅Al with Pt on 6 of 20 Pd sites and Ga on 1 of 4 Al sites", "family": "alloyed compounds of solder joints and wire bonds", "design": {"compound": "Pd5Al", "pad_additive": "Pt", "pad_percent": 30, "solder_additive": "Ga", "solder_percent": 20}, "formula": "Pd14Pt6Al3Ga", "started_from": "a structure of the plain compound from a list of calculated crystals, which a learned potential may have relaxed", "space_group_of_that_start": "Pnma", "method": "r²SCAN, at 0 K, with the cell and atoms relaxed and without spin–orbit coupling", "check_against_measurements": {"summary": "For plain compounds the change of volume passed its check against diffraction, where differences between two missed by 1.6 percentage points (root mean square, 106 crystals), or 2.1 for those of Fe and Co (19). So did an additive's effect on it in alloys without Fe or Co, missing by 0.8 in 10 series. The heat was compared with calorimetry on 52 crystals, and on 11 additions, whose effects it missed by 3.7 kJ for each mole of atoms, against a bar of 2.5, and the energy above rivals is unchecked.", "properties": {"change of volume": {"bar": "missed, with an error in an additive's effect of 1.01 percentage points in alloys with Fe or Co, the only ones that missed, against a bar of 1 and 1.7 for predicting no change", "least_change_taken_as_resolved": "2.2 percentage points"}, "heat of reaction": {"bar": "missed, with an error in a change of 11 kJ for each mole of atoms, against a bar of 8 and 27 for predicting no change", "least_change_taken_as_resolved": "11.1 kJ/mol of atoms"}}}, "warnings": "The compound is in the lowest of the ordered structures that were tried, which isn't always the one that is known, and it may form only when hot or under pressure. Most measured compounds of Cu, Ni, Fe and Co give out more heat than is calculated, so a positive heat needn't mean that one doesn't form. The rivals are the elements and a list of binary compounds, calculated in the same way, with no solid solutions or ternary compounds. Phonons aren't tested.", "volume_change_on_forming_from_the_solid_elements_percent": -3.93, "heat_of_formation_kJ_per_mole_of_atoms": -44.17, "energy_above_its_rivals_kJ_per_mole_of_atoms": -0.83, "rivals_lowest_mixture_by_shares_of_the_atoms": {"Pd": 0.267, "Pd13Ga5": 0.15, "Pd5Al": 0.25, "Pt3Al": 0.333}, "largest_move_of_an_atom_on_relaxing_angstrom": 0.09, "largest_strain_of_the_cells_shape_percent": 1.1, "passes_the_test_of_stability": true, "test_of_stability": "On relaxing, no atom moves by over 0.6 Å and the cell's shape strains by at most 12%. The crystal also lies at most 5 kJ for each mole of atoms above its rivals, or, if the compound without additives already lies above its own rivals, at most 5 kJ more than that.", "volume_cubic_angstrom_per_atom": 14.715, "density_g_per_cm3": 13.218, "structure_before_relaxing": {"cell_angstrom": [[8.148, 0.0, 0.0], [0.0, 4.0131, 0.0], [0.0, 0.0, 10.8344]], "symbols": ["Al", "Al", "Al", "Ga", "Pt", "Pd", "Pd", "Pd", "Pd", "Pd", "Pt", "Pd", "Pd", "Pd", "Pd", "Pd", "Pt", "Pt", "Pd", "Pd", "Pd", "Pd", "Pt", "Pt"], "fractional_positions": [[0.11569, 0.0, 0.91873], [0.61569, 0.5, 0.58127], [0.88431, 0.5, 0.08127], [0.38431, 0.0, 0.41873], [0.21777, 0.5, 0.04187], [0.71477, 0.0, 0.20441], [0.54413, 0.5, 0.33704], [0.45587, 0.0, 0.66296], [0.95587, 0.5, 0.83704], [0.28523, 0.5, 0.79559], [0.71777, 0.0, 0.45813], [0.57089, 0.5, 0.07027], [0.92911, 0.5, 0.57027], [0.78523, 0.0, 0.70441], [0.38509, 0.0, 0.18333], [0.07089, 0.0, 0.42973], [0.28223, 0.5, 0.54187], [0.78223, 0.0, 0.95813], [0.21477, 0.5, 0.29559], [0.04413, 0.0, 0.16296], [0.61491, 0.5, 0.81667], [0.42911, 0.0, 0.92973], [0.88509, 0.5, 0.31667], [0.11491, 0.0, 0.68333]]}, "structure_after_relaxing": {"cell_angstrom": [[8.1736, -0.0, 0.0053], [-0.0, 3.9648, -0.0], [0.0071, -0.0, 10.8974]], "symbols": ["Al", "Al", "Al", "Ga", "Pt", "Pd", "Pd", "Pd", "Pd", "Pd", "Pt", "Pd", "Pd", "Pd", "Pd", "Pd", "Pt", "Pt", "Pd", "Pd", "Pd", "Pd", "Pt", "Pt"], "fractional_positions": [[0.10588, 0.0, 0.922], [0.60846, 0.5, 0.57953], [0.89379, 0.5, 0.07731], [0.39194, -0.0, 0.42068], [0.21927, 0.5, 0.04373], [0.7221, 0.0, 0.20206], [0.55338, 0.5, 0.33238], [0.44806, 0.0, 0.66921], [0.94758, 0.5, 0.83134], [0.27755, 0.5, 0.7984], [0.72218, 0.0, 0.45615], [0.57638, 0.5, 0.06798], [0.92491, 0.5, 0.56861], [0.77657, 0.0, 0.70243], [0.39229, 0.0, 0.18347], [0.07356, 0.0, 0.43092], [0.27974, 0.5, 0.54532], [0.78023, 0.0, 0.95611], [0.22291, 0.5, 0.29717], [0.05197, 0.0, 0.16778], [0.60742, 0.5, 0.81595], [0.42344, 0.0, 0.93237], [0.89285, 0.5, 0.31367], [0.10754, 0.0, 0.68541]]}, "additives_sites": "One ordered arrangement, the lowest that the learned potential PET-MAD found on relaxing candidates. It also gave the starting volume.", "run_times": ["search of arrangements with the learned potential PET-MAD (24 atoms): 78 s on 16 vCPUs (AMD EPYC).", "r²SCAN relaxation of the cell, 2 runs (24 atoms): 766 to 1,051 s each on 16 vCPUs (Intel Xeon).", "r²SCAN bands in the DFT code (24 atoms): 164 s on 16 vCPUs (AMD EPYC)."]}